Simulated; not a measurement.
{"formula": "Y2RuAlC", "space_group": "P4/mmm", "property": "electric field gradients and quadrupole couplings", "method": {"name": "r²SCAN", "program": "dft", "known_error": "In our tests on 74 crystals, 83 quadrupole couplings of various elements lay typically 10% from the measured ones, and within 25% four times in five, though small ones can be far off."}, "notes": ["The gradients are for atoms at rest. Vzz is the tensor's principal value of largest size. A coupling is the size of eQVzz/h, for the isotope's tabulated quadrupole moment Q (Stone, IAEA, INDC(NDS)-0833, 2021)."], "caution": "Some of these results are doubtful; see the notes after them.", "structure": {"cell": {"a": 4.951, "c": 3.897}, "sites": [["Y", "2e", 0, 0.5, 0.5], ["Ru", "1a", 0, 0, 0], ["Al", "1c", 0.5, 0.5, 0], ["C", "1b", 0, 0, 0.5]], "relaxed_in": "r²SCAN", "starting_structure": "a calculated one from the Alexandria database"}, "values": {"sites": {"Y": {"Vzz_1e21_V_per_m2": -14.1, "asymmetry": 0.72}, "Ru": {"Vzz_1e21_V_per_m2": -22.4, "asymmetry": 0.0, "isotope": "101Ru", "quadrupole_coupling_size_MHz": 249, "highest_NQR_line_MHz": 74.6}, "Al": {"Vzz_1e21_V_per_m2": -1.23, "asymmetry": 0.0, "Vzz_axis": "along c", "isotope": "27Al", "quadrupole_coupling_size_MHz": 4.34, "highest_NQR_line_MHz": 1.3}, "C": {"Vzz_1e21_V_per_m2": -3.25, "asymmetry": 0.0}}}, "ground_state": {"method": "r²SCAN", "program": "dft", "energy_above_hull_meV_per_atom": 95, "magnetic_order": "none"}, "notes_on_the_results": {"notes": ["By Löwdin's projections, Al's p orbital along the axis of Vzz holds 0.81 electrons, and the two across it 0.78 each on average. These counts move charge from anions to cations, so they compare only between sites with like neighbours, and to about 0.03 electron. In our tests an imbalance of under 0.2 electron followed the gradient poorly.", "At Y, Ru and C, a coarser mesh of k-points may change the gradient by up to a quarter, or by 0.04 × 10²¹ V/m² where it is small."]}, "run_times": {"this_property": ["r²SCAN single point with electric field gradients, 2 runs (5 atoms): 15 s (4,032 k-points) and 16 s (1,936 k-points) on 4 vCPUs.", "r²SCAN single point (5 atoms, 882 k-points): 8 s on 4 vCPUs (AMD EPYC).", "Together these used 2.6 vCPU-minutes."]}}